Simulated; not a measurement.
{"formula": "Tl2MoI6", "space_group": "R-3", "property": "magnetic ground state among collinear orders", "method": {"name": "r²SCAN+U+rVV10 (U = 2.7 eV on Mo)", "program": "dft", "known_error": "On oxides and halides with a U in our tests, it told rightly whether a magnet has a net moment or is an antiferromagnet in 158 of 184, missed measured ordered moments by 0.3 μB on average, and gave an order to 10 of 11 that really have none. Its competing phases and elements may have used any of our builds. Put on one zero, their energies agreed within 0.13 meV per atom in nine of ten, but about one magnetic run in fifty ended in another state."}, "notes": ["The moments are spins alone, and a site's is that within a sphere whose radius is about 0.4 of its atom's shortest bond. That holds only a third to three quarters of a 4d or 5d ion's spin.", "The values with spin–orbit coupling rest on a further run, with no atom moved and the spins started along c. All the others leave it out.", "The polarisation is averaged over about 0.1 eV."], "caution": "Some of these results are doubtful; see the notes after them.", "values": {"magnetic_order": "ferromagnetic", "kind_of_order_is_decided_in_this_method": true, "net_moment_μB_per_formula_unit": 2.0, "magnetisation_T": 0.068, "site_moments_μB": {"Tl": -0.05, "Mo": 2.43, "I": -0.1}, "spin_polarisation_at_fermi_level_percent": 94, "whole_band_gap_of_the_insulating_spin_eV": 3.06, "with_spin_orbit": {"sizes_of_spin_moments_μB": {"Mo": 2.44}, "net_spin_moment_μB_per_formula_unit": 2.18}, "without_it_on_the_same_k_points": {"sizes_of_spin_moments_μB": {"Mo": 2.43}, "net_spin_moment_μB_per_formula_unit": 2.0}, "list_of_orders": [{"order": "parallel spins", "energy_meV_per_magnetic_atom": 0}, {"order": "spins opposed in all of the Mo–Mo pairs at 7.82 Å", "energy_meV_per_magnetic_atom": 16.2}, {"order": "spins opposed in 1/6 of the Mo–Mo pairs at 7.82 Å", "energy_meV_per_magnetic_atom": 33}, {"order": "spins opposed in 1/3 of the Mo–Mo pairs at 7.82 Å", "energy_meV_per_magnetic_atom": 51}]}, "structure": {"cell": {"a": 7.876, "c": 19.097}, "sites": [["Tl", "6c", 0, 0, 0.2943], ["Mo", "3a", 0, 0, 0], ["I", "18f", -0.0686, 0.2507, 0.9142]], "relaxed_in": "r²SCAN+U+rVV10 (U = 2.7 eV on Mo)", "starting_structure": "a calculated one, made by putting other elements into a structure from the Materials Project or the Crystallography Open Database and relaxing it with the learned potential PET-OMat"}, "ground_state": {"method": "r²SCAN+U+rVV10", "program": "dft", "energy_above_hull_meV_per_atom": 51}, "notes_on_the_results": {"notes": ["By their coarse meshes of k-points, the list's energies can be several meV off.", "The crystal's relaxation moved far from the starting structure.", "This is the lowest state found from 12 collinear starts. The list's distances and energies, per Mo, are from rougher runs with fewer k-points, on the structure relaxed from parallel spins. With the two compared states relaxed and with the full k-points, the best other state lies 14.3 meV per Mo higher. The list leaves out further states, from +58 up.", "The Mo ions lie on a symmetry axis and, by a rough count from the net moment, may have their d level partly filled. Uniform strains that split it led to no clearly lower state, but no run started from a Jahn–Teller distortion that alternates from ion to ion. So r²SCAN+U+rVV10 could have missed a gap that needs such a distortion, or an order of the orbitals or charges.", "The electrons with a U may settle in several states, and this is the lowest that a search found in this cell.", "It is a half-metal, with its gap in the minority spin. The polarisation's average reaches an edge of that gap, so the polarisation isn't a half-metal's 100% in the other spin, and the crystal may only be near one.", "The crystal comes out as a metal with its U, which suits insulators: a U favours moments, and an order of charges or orbitals that would open a gap can be missed."]}}